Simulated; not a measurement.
{"formula": "Y2MgHf", "space_group": "P4/mmm", "property": "Bader charges", "method": {"name": "r²SCAN, with Bader's analysis of the density", "program": "our DFT code", "known_error": "In our tests on over 100 crystals, our DFT code's and VASP's mean charges of an element differed by 0.01 e in the median, and by about 0.3 e at most, in perchlorates, where our DFT code's match a calculation with all the electrons."}, "notes": ["A Bader charge is not an oxidation state: in a salt it's usually smaller, and in an alloy it also counts how the atoms share the space.", "Our own script averages the atoms' charges, and gives any maximum of the density on a bond between two like atoms of a non-metal or metalloid to those atoms.", "Electrons between the atoms, as in an electride, count as an atom's unless the density has a maximum there.", "The values leave out spin–orbit coupling."], "caution": "The crystal's structure or ground state is in some doubt; see the notes after the results.", "structure": {"cell": {"a": 3.434, "c": 9.31}, "sites": [["Y", "2g", 0, 0, 0.2566], ["Mg", "1c", 0.5, 0.5, 0], ["Hf", "1d", 0.5, 0.5, 0.5]], "relaxed_in": "r²SCAN", "starting_structure": "a calculated one from the Alexandria database"}, "values": {"mean_charges_e": {"Y": 0.99, "Mg": -0.63, "Hf": -1.34}, "mean_basin_volumes_Å3": {"Y": 21.7, "Mg": 29.9, "Hf": 36.5}}, "ground_state": {"method": "r²SCAN", "program": "our DFT code", "energy_above_hull_meV_per_atom": 94, "magnetic_order": "antiferromagnetic"}, "notes_on_the_results": {"notes": ["The remaining notes are on the crystal's structure and ground state.", "DFT often gives a metal weak moments that the real one lacks, so this one's may not be real."]}, "run_times": {"this_property": ["Our DFT code, r²SCAN single point with Bader charges, 2 runs (8 atoms, 980 k-points, spin-polarised): 37 to 41 s each on 16 vCPUs."]}}